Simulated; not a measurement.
{"formula": "Cu2SnS3", "space_group": "Imm2", "property": "relaxed structure and formation energy", "method": {"name": "r²SCAN", "program": "dft", "known_error": "On compounds other than oxides and halides in our tests, it missed measured formation enthalpies by 0.06 eV per atom and volumes by 1.6% on average. Its competing phases and elements may have used any of our builds. Put on one zero, their energies agreed within 0.13 meV per atom in nine of ten, but about one magnetic run in fifty ended in another state."}, "notes": ["A learned potential took the relaxation's first steps, and DFT finished it. No distortion of lower symmetry was looked for, except any that an order of spins or orbitals brings, so the crystal may be unstable against one.", "The values with spin–orbit coupling rest on a further run, with no atom moved. All the others leave it out.", "The hull is built from a list of measured and predicted phases of these elements, in the same method. Most of those were relaxed by a learned potential and then loosely by DFT, which in a few left the potential's cell as it was.", "In our tests the cohesive energies of 22 transition metals missed by 0.4 eV per atom on average, and a compound carries its elements' errors in proportion.", "A label such as S1 counts that element's sites, in the structure's order.", "The formation energy is relative to fcc Cu, grey Sn and orthorhombic S₈.", "The relaxed crystal is itself among the listed phases, one from the Materials Project.", "r²SCAN puts Cu's and Ag's filled d levels too high, so such a compound's gap is typically 0.6 to 1.1 eV too narrow, and can close."], "caution": "Some of these results are doubtful; see the notes after them.", "structure": {"cell": {"a": 3.877, "b": 11.489, "c": 5.384}, "sites": [["Cu", "4d", 0, 0.3289, 0], ["Sn", "2a", 0, 0, 0.0295], ["S", "2b", 0, 0.5, 0.2325], ["S", "4d", 0, 0.1761, 0.2736]], "relaxed_in": "r²SCAN", "before_relaxation": {"source": "a calculated one from the Alexandria database", "space_group": "Imm2", "cell": {"a": 3.914, "b": 11.6, "c": 5.43}, "sites": [["Cu", "4d", 0, 0.3288, 0], ["Sn", "2a", 0, 0, 0.03], ["S", "2b", 0, 0.5, 0.2308], ["S", "4d", 0, 0.1769, 0.2749]]}}, "values": {"formation_energy_eV_per_atom": -0.422, "energy_above_hull_meV_per_atom": 19, "cohesive_energy_eV_per_atom": 3.74, "band_gap_eV": 0.0, "states_at_fermi_level_per_eV_per_atom": 0.014, "unenhanced_sommerfeld_coefficient_mJ_per_K2_per_mol_of_atoms": 0.03, "density_g_per_cm3": 4.74, "volume_Å3_per_atom": 19.99, "magnetic_order": "none", "formation_energy_with_spin_orbit_eV_per_atom": -0.419, "band_gap_with_spin_orbit_eV": 0.0, "states_at_fermi_level_with_spin_orbit_per_eV_per_atom": 0.014, "dimensions_of_bonding": 3, "is_polar": true, "nearest_neighbours_Å": {"Cu–S": 2.29, "Sn–S": 2.41}, "neighbours": {"Cu": "4 S (3 at 2.29 and 1 at 2.33 Å) [CuS₄ tetrahedron, angles 108 to 116°]", "Sn": "4 S (2 at 2.41 and 2 at 2.51 Å) [SnS₄ tetrahedron, angles 101 to 114°]", "S1": "2 Cu at 2.33 Å and 2 Sn at 2.51 Å", "S2": "3 Cu at 2.29 Å and 1 Sn at 2.41 Å"}, "shortest_distances_of_other_pairs_Å": {"Cu–Sn": 3.75, "Cu–Cu": 3.78, "Sn–Sn": 3.88}, "lowest_mixture_of_other_formulas": [{"formula": "Cu3SnS4", "space_group": "I-42m", "share_of_atoms": 0.889, "formation_energy_eV_per_atom": -0.435, "structure_is_from": "Alexandria"}, {"formula": "SnS", "space_group": "Pnma", "share_of_atoms": 0.111, "formation_energy_eV_per_atom": -0.488, "structure_is_from": "the Materials Project"}], "energy_above_that_mixture_meV_per_atom": 19}, "measured": ["Measured on Cu2SnS3 (cubic, F-43m): density 4.68 g/cm³ (directly measured).", "Measured on Cu2SnS3 (cubic, F-43m): density 4.69 g/cm³ (X-ray density).", "Measured on Cu2SnS3 (Cc): formation enthalpy -263.8 kJ/mol, or -0.4557 eV/atom (powder, measured enthalpy of 2CuS + SnS reaction).", "Measured on Cu2SnS3 (Cc): formation enthalpy -0.4557 eV/atom (powder, measured enthalpy of 2CuS + SnS reaction).", "Measured on Cu2SnS3 (Cc): formation enthalpy -264 kJ/mol (from its formation enthalpy from sulphides).", "Measured on Cu2SnS3 (Cc): volume 20.11 Å³/atom (diffraction).", "Measured on Cu2SnS3 (Cc): volume 20.06 Å³/atom (293 K, diffraction)."], "notes_on_the_results": {"notes": ["The states at the Fermi level are averaged over about 0.1 eV. The mesh of k-points doesn't resolve so few, so they and the Sommerfeld coefficient are only rough.", "Through its 4 S, Cu shares corners with 7 Cu (Cu–S–Cu 111 to 116°) and 5 Sn. Through its 4 S, Sn shares corners with 10 Cu and 2 Sn (Sn–S–Sn 101°).", "Another structure of this formula, a measured one (COD 7246217) in space group Cc, is level with the crystal, and has nearly the same volume.", "No lower state came from starting with parallel spins.", "Any gap is under 0.05 eV, as the valence and conduction bands touch or nearly do. They are at most 0.01 eV apart.", "With spin–orbit coupling it has no gap, as the valence and conduction bands touch. Without it there is none, as they touch."]}, "run_times": {"relaxation_and_ground_state": ["The learned potential PET-MAD, first guess at the structure, which DFT may not use (6 atoms): 11 s on 4 vCPUs (AMD EPYC).", "r²SCAN single point, 5 runs (6 atoms): from 10 s (243 k-points, light settings) to 26 s (960 k-points) on 4 vCPUs (AMD EPYC), summing to 80 s.", "r²SCAN relaxation (6 atoms, 320 k-points, 5 steps): 27 s on 4 vCPUs (AMD EPYC).", "r²SCAN single point with band energies, 2 runs (6 atoms, 432 k-points): 12 s (bands at 308 k-points) and 19 s (bands at 1,009 k-points) on 16 vCPUs (AMD EPYC).", "r²SCAN single point with band energies (6 atoms, 432 k-points, bands at 18 k-points): 14 s on 4 vCPUs (AMD EPYC).", "r²SCAN single point with density of states (6 atoms, 144 k-points, 1,152-point k-mesh for the density of states): 22 s on 4 vCPUs (AMD EPYC).", "r²SCAN+SOC single point with density of states (6 atoms, 144 k-points, 1,152-point k-mesh for the density of states): 31 s on 16 vCPUs (AMD EPYC).", "r²SCAN+SOC single point with band energies (6 atoms, 144 k-points, bands at 12 k-points): 24 s on 4 vCPUs (AMD EPYC).", "Together these used 28 vCPU-minutes."]}}